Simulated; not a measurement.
{"formula": "CoGaBrCl4", "space_group": "P-1", "property": "refractive index and optical absorption", "method": {"name": "r²SCAN+U+rVV10 by independent particles, moved to HSE06's gap, without excitons, local fields, phonons or spin–orbit coupling", "program": "dft", "known_error": "We have no test on magnets, and in our tests on 54 other crystals with direct gaps over 1.2 eV, it missed the refractive index measured below the gap by 3% on average."}, "notes": ["In a magnet one shift for all transitions is crude, and those within an ion's own shell, which colour many such crystals, are missing. Local fields would lower the index and the absorption most for light polarised perpendicular to its chains.", "The onsets share the error of HSE06's gap. In our tests on 44 magnetic insulators of 3d metals, HSE06 missed the measured gap, mostly an edge of absorption, by 0.7 eV on average, and was usually too wide.", "The remaining notes are on the crystal's structure and ground state.", "In our tests on five chlorides and bromides, the gap in r²SCAN with a U was up to 1.5 eV too narrow.", "r²SCAN+U+rVV10 can choose the wrong magnetic order, or give one to a crystal that really has none.", "With a U, an order of the d orbitals can distort a crystal far more than it really does."], "values": {"refractive_index_at_long_wavelengths": 1.78, "electronic_permittivity": 3.17, "refractive_index_at_589_nm": 1.81, "refractive_index_at_589_nm_by_polarisation": {"nearly perpendicular to the bc plane": 1.77, "at 24° from b": 1.82, "at 3° from c": 1.85}, "birefringence_at_long_wavelengths": 0.067, "birefringence_at_589_nm": 0.075, "abbe_number": 32, "onset_of_direct_absorption_at_1_per_μm_eV": 3.95, "onset_above_band_gap_eV": 0.05, "onset_of_direct_absorption_at_10_per_μm_eV": 4.88, "direct_absorption_at_589_nm_per_μm": 0, "efficiency_of_an_ideal_solar_cell_0.5_μm_thick_by_direct_absorption_percent": 0.0}, "structure": {"cell": {"a": 6.748, "b": 6.807, "c": 9.732, "alpha": 71.33, "beta": 72.33, "gamma": 62.59}, "sites": [["Co", "2i", 0.0294, 0.4914, 0.1588], ["Ga", "2i", 0.4432, 0.8708, 0.3157], ["Br", "2i", 0.0935, 0.7302, 0.9206], ["Cl", "2i", 0.1827, 0.2649, 0.6788], ["Cl", "2i", 0.2714, 0.7777, 0.5333], ["Cl", "2i", 0.345, 0.2484, 0.2681], ["Cl", "2i", 0.4123, 0.7714, 0.1391]], "relaxed_in": "r²SCAN+U+rVV10 (U = 2.3 eV on Co)", "starting_structure": "a calculated one from the Alexandria database"}, "ground_state": {"method": "r²SCAN+U+rVV10", "program": "dft", "energy_above_hull_meV_per_atom": 50, "magnetic_order": "antiferromagnetic"}, "notes_on_the_results": {"notes": ["Every transition is moved up by 1.04 eV, which makes the least direct gap 3.92 eV, as in HSE06. That is also its band gap, to within 0.02 eV.", "The transition across r²SCAN+U+rVV10's least direct gap is weak: its Kane energy 2|p|²/m is 0.05 eV, as a mean over polarisations. That is summed over the 2 transitions within about 0.03 eV of the lowest. No transition at that point up to 3.0 eV higher has a mean Kane energy of 1 eV.", "Some polarisation reaches 1 per μm at 3.92 eV, and at 4.26 eV all of them do, a spread of 0.34 eV. The first polarisation lies at 15° from b and the last at 30° from a, 76° apart.", "Up to 11 eV, the mean ε₂, smoothed by 0.1 eV, has a peak of 0.76 at 4.9 eV.", "The remaining notes are on the crystal's structure and ground state.", "The crystal's relaxation began in space group C2/m with 14 atoms in the primitive cell, and didn't keep that symmetry."]}, "run_times": {"this_property": ["HSE06 single point with band energies (28 atoms, 12 k-points, bands at 6 k-points, spin-polarised): 1.8 min on 32 vCPUs (Intel Xeon).", "r²SCAN+U+rVV10 single point with independent-particle optics (28 atoms, 64 k-points, 32-point k-mesh for the optics, 283 bands, k·p interpolation between the k-points, spin-polarised): 5.5 min on 16 vCPUs (Intel Xeon).", "r²SCAN+U+rVV10 single point with independent-particle optics (28 atoms, 64 k-points, 1 k-point for the optics, 78 empty bands, spin-polarised): 1.9 min on 16 vCPUs (AMD EPYC).", "Together these used 3.0 vCPU-hours."]}}